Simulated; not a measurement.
{"formula": "CeHBr2", "space_group": "R3m", "property": "Bader charges", "method": {"name": "r²SCAN+rVV10, with Bader's analysis of the density", "program": "our DFT code", "known_error": "In our tests on over 100 crystals, our DFT code's and VASP's mean charges of an element differed by 0.01 e in the median, and by about 0.3 e at most, in perchlorates, where our DFT code's match a calculation with all the electrons."}, "notes": ["A Bader charge is not an oxidation state: in a salt it's usually smaller, and in an alloy it also counts how the atoms share the space.", "Our own script averages the atoms' charges, and gives any maximum of the density on a bond between two like atoms of a non-metal or metalloid to those atoms.", "The remaining notes are on the crystal's structure and ground state.", "r²SCAN leaves the 4f electron of trivalent Ce at the Fermi level, which can make an insulator a metal. A partly filled 4f shell has several states in r²SCAN, and a calculation can end in one that is up to 0.1 eV per atom above the lowest.", "r²SCAN+rVV10 can choose the wrong magnetic order, or give one to a crystal that really has none."], "caution": "The crystal's structure or ground state is in some doubt; see the notes after the results.", "structure": {"cell": {"a": 4.033, "c": 20.999}, "sites": [["Ce", "3a", 0, 0, 0], ["H", "3a", 0, 0, 0.3333], ["Br", "3a", 0, 0, 0.5741], ["Br", "3a", 0, 0, 0.7592]], "relaxed_in": "r²SCAN+rVV10", "starting_structure": "a calculated one from the Open Quantum Materials Database"}, "values": {"mean_charges_e": {"Ce": 1.89, "H": -0.59, "Br": -0.65}, "mean_basin_volumes_Å3": {"Ce": 19.3, "H": 8.1, "Br": 35.4}}, "ground_state": {"method": "r²SCAN+rVV10", "program": "our DFT code", "energy_above_hull_meV_per_atom": 0, "magnetic_order": "antiferromagnetic", "kind_of_order_is_decided_in_this_method": false}, "notes_on_the_results": {"notes": ["The remaining notes are on the crystal's structure and ground state.", "The magnetic order is undecided, since the states that were compared may fill their orbitals differently.", "Beside the open 4f shell of trivalent Ce, the gap in r²SCAN+rVV10 usually opens at the 4f levels, and one of this size was typically a third of HSE06's in our tests."]}, "run_times": {"this_property": ["Our DFT code, r²SCAN+rVV10 single point with Bader charges (16 atoms, 128 k-points, spin-polarised): 3.8 min on 16 vCPUs (AMD EPYC)."]}}